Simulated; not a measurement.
{"formula": "Ba3MgNp2O9", "space_group": "C2", "property": "orbital make-up of the electronic states", "method": {"name": "r²SCAN+U (U = 1 eV on Np), with Löwdin's projections of the states", "program": "dft", "known_error": "We haven't tested it with a U on an f shell, and without a U another choice of orbitals often changes a share by 10 to 60% of itself, and typically moves a centre by 0.1 eV, or by 0.3 for an early metal's d and 0.7 for a metal's p."}, "notes": ["The DFT code projects the states on free atoms' orbitals, made orthogonal by Löwdin's method, and our own script averages over energy, so counts and shares are approximate.", "A shell's centre is the mean energy of the middle 80% of its filled states, over all its element's atoms, and its marks are the means around their 10% and 90% points. Its count includes its share of the bonds, so a formally empty shell has one too.", "What a shell has below the lowest energy that is counted, as in the 2s bands of N, O and F, is left out, so its count can be short.", "Energies are from the valence-band top, and states are counted down to −12 eV, or −17 for Ba 5p. A shell may have gaps between its marks, so its centre is a mean and needn't be a level. Weight in a distant band can pull a mark far out, and the centre too.", "The U lowers the filled states of the shell that it acts on and raises the empty ones, so these figures depend on its size.", "In reality the 5f states of Np are much changed by spin–orbit coupling and by correlation, which are left out, so their figures are only a rough guide.", "The shares of the highest filled and the lowest empty state are means over any states that are degenerate with them. Those within 0.3 eV can differ, since a flatter band nearby can outweigh that state.", "The rest of the states lies in shells that aren't named, such as most elements' outer s, or in no orbital, as between the atoms. Most metals' empty p shells aren't projected on, so their neighbours' counts and shares take in part of that weight.", "The empty d shell of Ba is projected on for the shares, and not for the counts.", "The d shells of Ba and Np are wide enough to take in part of the neighbours' states, so their weight in the filled states can be too high.", "These states are calculated without spin–orbit coupling, which would split Ba 5p.", "The remaining notes are on the crystal's structure and ground state.", "The ground state's moments on neptunium are the spins alone, without the orbital moments that spin–orbit coupling brings. The real moments on neptunium, and their order, may be quite different, or they may vanish.", "With spin–orbit coupling a gap in r²SCAN+U is usually too narrow, so it needn't be nearer the real one than the gap without.", "r²SCAN+U can choose the wrong magnetic order, or give one to a crystal that really has none."], "caution": "The crystal's structure or ground state is in some doubt; see the notes after the results.", "structure": {"cell": {"a": 10.405, "b": 6.033, "c": 7.409, "beta": 90.03}, "sites": [["Ba", "2a", 0, 0, 0], ["Ba", "4c", 0.1677, 0.5037, 0.3467], ["Mg", "2b", 0, 0.0034, 0.5], ["Np", "4c", 0.1664, 0.5008, 0.8225], ["O", "2a", 0, 0.4774, 0], ["O", "4c", 0.0827, 0.7662, 0.6728], ["O", "4c", 0.085, 0.2655, 0.6591], ["O", "4c", 0.167, 0.0138, 0.3335], ["O", "4c", 0.2486, 0.7263, 0.0113]], "relaxed_in": "r²SCAN+U (U = 1 eV on Np)", "starting_structure": "a calculated one from the Alexandria database"}, "values": {"filled_shells": {"Ba 5p": {"electrons_per_atom": 5.9, "centre_eV": -12.2, "lower_mark_eV": -12.5, "upper_mark_eV": -11.6}, "Np 6d": {"electrons_per_atom": 1.6, "centre_eV": -4.02, "lower_mark_eV": -4.9, "upper_mark_eV": -2.8}, "Np 5f": {"electrons_per_atom": 3.6, "centre_eV": -1.76, "lower_mark_eV": -3.6, "upper_mark_eV": -0.1}, "O 2p": {"electrons_per_atom": 4.9, "centre_eV": -3.0, "lower_mark_eV": -4.5, "upper_mark_eV": -1.6}}, "shares_within_0.3_eV_of_the_valence_band_top_percent": {"Np 5f": 76, "O 2p": 20, "Ba 5d": 2, "Np 6d": 1, "the rest": 1}, "shares_within_0.3_eV_of_the_conduction_band_bottom_percent": {"Np 5f": 84, "O 2p": 10, "Ba 5d": 2, "Np 6d": 2, "the rest": 3}, "shares_of_the_highest_filled_state_percent": {"Np 5f": 73, "O 2p": 23, "Ba 5d": 1, "Np 6d": 1, "the rest": 1}, "shares_of_the_lowest_empty_state_percent": {"Np 5f": 79, "O 2p": 13, "Np 6d": 2, "the rest": 6}}, "ground_state": {"method": "r²SCAN+U", "program": "dft", "energy_above_hull_meV_per_atom": 37, "magnetic_order": "antiferromagnetic"}, "notes_on_the_results": {"notes": ["The highest energy at which Ba 5p holds most of the states is −11.95 eV, and the next band begins 6.55 eV above that.", "The remaining notes are on the crystal's structure and ground state.", "The crystal's relaxation began in space group P-3m1 with 15 atoms in the primitive cell, and didn't keep that symmetry.", "The electrons with a U may settle in several states, and this is the lowest that a search found in this cell. An order of f orbitals can distort a crystal far more here than it really does."]}, "run_times": {"this_property": ["r²SCAN+U single point with density of states, 2 runs (30 atoms, 48 k-points, 432-point k-mesh for the density of states, spin-polarised): 15 to 18 min each on 16 vCPUs (Intel Xeon).", "Of these, the runs added for the analysis of the shells (methods run: r²SCAN+U) used 4.7 vCPU-hours.", "Of these, the runs added for the analysis of the band edges (methods run: r²SCAN+U) used 4.0 vCPU-hours.", "A calculation may also rest on runs that weren't added for it."]}}